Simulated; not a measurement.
{"material": "amorphous Si₀.₅Zr₀.₅O₁.₂₂N₀.₅₂ on GaN", "family": "amorphous insulators on GaN and silicon carbide", "design": {"channel": "GaN", "host": "Zr", "guest": "Si", "share": 0.5, "nitrogen": 0.3}, "what": "one periodic stack of amorphous Si₀.₅Zr₀.₅O₁.₂₂N₀.₅₂ and GaN(0001), with two interfaces", "formula": "Ga120Zr21H18N144O57Si21", "method": "Quenched from the melt with the learned potential PET-MAD, and partly relaxed in r²SCAN with the channel's inner planes held. The barriers use this stack's line-up, HSE06 edges for the channel, and dielectric-dependent PBE0 edges for the vibrating glass. The channel is two mirrored halves, whose backs are capped with hydrogen and face each other across a gap.", "check_against_measurements": {"summary": "Barriers for holes were compared with 18 photoemission values from three groups, mostly of simple oxides on GaN. A change of insulator within one group's values was 0.63 eV off, against 1.03 eV for predicting no change, but among the metal oxides alone it was hardly better than predicting no change. Barriers for electrons failed the same check (1.6 eV off, no better than no change), and oxynitrides, the interface's own dipole and the other properties are unchecked.", "properties": {"barrier for holes": {"bar": "missed, with an error in a change of 0.63 eV, where 0.5 was allowed and predicting no change gives 1.03", "least_change_taken_as_resolved": "0.65 eV"}}, "failed": {"barrier for electrons": "an error in a change of 1.63 eV, against a bar of 0.50 and 1.60 for predicting no change"}}, "known_limit": "Against 12 measured cases on GaN and SiC, ten of this method's conduction edges were within about 0.8 eV, as often high as low. MgO's was about 3 eV too low, and that of an oxide of Al and Ti 1.5 eV too high. So a change in the barrier for electrons between insulators was no better than predicting none.", "caveats": ["By our own rule, a cell is partly crystallised if its cations' strongest Bragg peak is over half a perfect crystal's. Glassy ones have 0.15 to 0.4 of it, and some lie between.", "The hybrid's gaps of these glasses can miss those of real films by about 2 eV either way. Silica's is 9.9 eV against a measured 8.9 (Afanas'ev and Stesmans, 2000), and MgO's barriers on GaN are 2.3 eV for holes and 0.1 for electrons, against a measured 1.2 and 2.8 (Supardan and colleagues, 2019)."], "against_photoemission": "This very pair wasn't compared. In the check's SiO₂ on GaN, the barrier for holes is within 0.1 eV of the median of 2 series of measurements (whose values span 1.2 eV). In the check's ZrO₂ on GaN, the insulator's conduction edge over the channel's valence edge is 0.32 eV below one group's measured value, and the barrier for holes is 0.75 eV above one group's measured value. Nitrogen moves the valence edge, and this design may miss by another amount.", "quench_ps": 13.8, "partly_crystallised": false, "strongest_bragg_peak_of_the_cations": 0.183, "barriers_ev": {"electrons": 1.412, "holes": 0.304}, "r2scan_gap_at_one_k_point_ev": 1.728, "largest_force_left_ev_angstrom": 0.43, "structure_from_learned_potential": {"lattice_angstrom": [[9.567, 5.524, 0.0], [-9.567, 5.524, 0.0], [0.0, 0.0, 45.172]], "sites_fractional": [["Ga", 0.0061, 0.5104, 0.6217], ["Ga", 0.1675, 0.838, 0.6184], ["Ga", 0.0018, 0.0051, 0.6247], ["Ga", 0.1767, 0.3422, 0.6272], ["Ga", 0.3335, 0.6726, 0.6202], ["Ga", 0.34, 0.1722, 0.6213], ["Ga", 0.4997, 0.5073, 0.6187], ["Ga", 0.6692, 0.8347, 0.6185], ["Ga", 0.5024, 0.9994, 0.6192], ["Ga", 0.6671, 0.3348, 0.6193], ["Ga", 0.8319, 0.6708, 0.6213], ["Ga", 0.837, 0.1676, 0.622], ["N", 0.168, 0.6727, 0.6047], ["N", 0.3378, 0.006, 0.6067], ["N", 0.1716, 0.1731, 0.6096], ["N", 0.3308, 0.5031, 0.607], ["N", 0.5014, 0.8338, 0.6052], ["N", 0.5012, 0.3385, 0.6071], ["N", 0.6672, 0.6686, 0.6047], ["N", 0.8393, 0.004, 0.6067], ["N", 0.6713, 0.17, 0.6068], ["N", 0.8338, 0.5019, 0.6071], ["N", 0.9996, 0.8387, 0.6076], ["N", 0.0059, 0.3378, 0.6106], ["Ga", 0.1668, 0.6671, 0.5627], ["Ga", 0.334, 0.0009, 0.5633], ["Ga", 0.1667, 0.1679, 0.5652], ["Ga", 0.3316, 0.4998, 0.5639], ["Ga", 0.4998, 0.8325, 0.5628], ["Ga", 0.4999, 0.3338, 0.5633], ["Ga", 0.6671, 0.6671, 0.5626], ["Ga", 0.8349, 0.0007, 0.5638], ["Ga", 0.668, 0.1671, 0.5635], ["Ga", 0.8341, 0.5009, 0.5638], ["Ga", 0.9992, 0.8344, 0.5641], ["Ga", 0.0017, 0.3342, 0.5653], ["N", 0.0, 0.5, 0.5495], ["N", 0.1667, 0.8333, 0.5495], ["N", 0.0, 0.0, 0.5495], ["N", 0.1667, 0.3333, 0.5495], ["N", 0.3333, 0.6667, 0.5495], ["N", 0.3333, 0.1667, 0.5495], ["N", 0.5, 0.5, 0.5495], ["N", 0.6667, 0.8333, 0.5495], ["N", 0.5, 0.0, 0.5495], ["N", 0.6667, 0.3333, 0.5495], ["N", 0.8333, 0.6667, 0.5495], ["N", 0.8333, 0.1667, 0.5495], ["Ga", 0.0, 0.5, 0.5061], ["Ga", 0.1667, 0.8333, 0.5061], ["Ga", 0.0, 0.0, 0.5061], ["Ga", 0.1667, 0.3333, 0.5061], ["Ga", 0.3333, 0.6667, 0.5061], ["Ga", 0.3333, 0.1667, 0.5061], ["Ga", 0.5, 0.5, 0.5061], ["Ga", 0.6667, 0.8333, 0.5061], ["Ga", 0.5, 0.0, 0.5061], ["Ga", 0.6667, 0.3333, 0.5061], ["Ga", 0.8333, 0.6667, 0.5061], ["Ga", 0.8333, 0.1667, 0.5061], ["N", 0.1667, 0.6667, 0.492], ["N", 0.3333, 1.0, 0.492], ["N", 0.1667, 0.1667, 0.492], ["N", 0.3333, 0.5, 0.492], ["N", 0.5, 0.8333, 0.492], ["N", 0.5, 0.3333, 0.492], ["N", 0.6667, 0.6667, 0.492], ["N", 0.8333, 1.0, 0.492], ["N", 0.6667, 0.1667, 0.492], ["N", 0.8333, 0.5, 0.492], ["N", 0.0, 0.8333, 0.492], ["N", 1.0, 0.3333, 0.492], ["Ga", 0.1667, 0.6667, 0.4486], ["Ga", 0.3333, 1.0, 0.4486], ["Ga", 0.1667, 0.1667, 0.4486], ["Ga", 0.3333, 0.5, 0.4486], ["Ga", 0.5, 0.8333, 0.4486], ["Ga", 0.5, 0.3333, 0.4486], ["Ga", 0.6667, 0.6667, 0.4486], ["Ga", 0.8333, 1.0, 0.4486], ["Ga", 0.6667, 0.1667, 0.4486], ["Ga", 0.8333, 0.5, 0.4486], ["Ga", 0.0, 0.8333, 0.4486], ["Ga", 1.0, 0.3333, 0.4486], ["N", 0.0, 0.5, 0.4345], ["N", 0.1667, 0.8333, 0.4345], ["N", 0.0, 0.0, 0.4345], ["N", 0.1667, 0.3333, 0.4345], ["N", 0.3333, 0.6667, 0.4345], ["N", 0.3333, 0.1667, 0.4345], ["N", 0.5, 0.5, 0.4345], ["N", 0.6667, 0.8333, 0.4345], ["N", 0.5, 0.0, 0.4345], ["N", 0.6667, 0.3333, 0.4345], ["N", 0.8333, 0.6667, 0.4345], ["N", 0.8333, 0.1667, 0.4345], ["Ga", 0.0, 0.5, 0.3911], ["Ga", 0.1667, 0.8333, 0.3911], ["Ga", 0.0, 0.0, 0.3911], ["Ga", 0.1667, 0.3333, 0.3911], ["Ga", 0.3333, 0.6667, 0.3911], ["Ga", 0.3333, 0.1667, 0.3911], ["Ga", 0.5, 0.5, 0.3911], ["Ga", 0.6667, 0.8333, 0.3911], ["Ga", 0.5, 0.0, 0.3911], ["Ga", 0.6667, 0.3333, 0.3911], ["Ga", 0.8333, 0.6667, 0.3911], ["Ga", 0.8333, 0.1667, 0.3911], ["N", 0.1667, 0.6667, 0.377], ["N", 0.3333, 1.0, 0.377], ["N", 0.1667, 0.1667, 0.377], ["N", 0.3333, 0.5, 0.377], ["N", 0.5, 0.8333, 0.377], ["N", 0.5, 0.3333, 0.377], ["N", 0.6667, 0.6667, 0.377], ["N", 0.8333, 1.0, 0.377], ["N", 0.6667, 0.1667, 0.377], ["N", 0.8333, 0.5, 0.377], ["N", 0.0, 0.8333, 0.377], ["N", 1.0, 0.3333, 0.377], ["H", 0.3333, 1.0, 0.3544], ["H", 0.1667, 0.1667, 0.3544], ["H", 0.3333, 0.5, 0.3544], ["H", 0.5, 0.8333, 0.3544], ["H", 0.6667, 0.6667, 0.3544], ["H", 0.6667, 0.1667, 0.3544], ["H", 0.8333, 0.5, 0.3544], ["H", 0.0, 0.8333, 0.3544], ["H", 1.0, 0.3333, 0.3544], ["Ga", 0.0061, 0.4997, 0.9955], ["Ga", 0.1659, 0.8305, 0.0046], ["Ga", 0.9995, 0.9977, 0.0003], ["Ga", 0.17, 0.3335, 0.9969], ["Ga", 0.3379, 0.6653, 0.9983], ["Ga", 0.3317, 0.1651, 0.0055], ["Ga", 0.4978, 0.4898, 0.997], ["Ga", 0.6667, 0.836, 0.0006], ["Ga", 0.4924, 0.9958, 0.0007], ["Ga", 0.6743, 0.3402, 0.0005], ["Ga", 0.8354, 0.6677, 0.0075], ["Ga", 0.8381, 0.1617, 0.9975], ["N", 0.169, 0.661, 0.0135], ["N", 0.3333, 0.9976, 0.0171], ["N", 0.1627, 0.1675, 0.0146], ["N", 0.3363, 0.4977, 0.0129], ["N", 0.499, 0.8341, 0.0144], ["N", 0.5054, 0.333, 0.0153], ["N", 0.6634, 0.6628, 0.0125], ["N", 0.8338, 0.0006, 0.0154], ["N", 0.6681, 0.1653, 0.0101], ["N", 0.8427, 0.5029, 0.0146], ["N", 0.9987, 0.834, 0.0169], ["N", 0.0006, 0.3313, 0.012], ["Ga", 0.1668, 0.6639, 0.0569], ["Ga", 0.334, 0.9997, 0.0593], ["Ga", 0.1647, 0.1675, 0.0576], ["Ga", 0.3333, 0.4992, 0.0564], ["Ga", 0.4991, 0.8329, 0.0575], ["Ga", 0.5014, 0.3347, 0.058], ["Ga", 0.664, 0.6659, 0.0575], ["Ga", 0.8337, 0.0008, 0.0576], ["Ga", 0.6674, 0.166, 0.0565], ["Ga", 0.8357, 0.4992, 0.0581], ["Ga", 0.0007, 0.8352, 0.0594], ["Ga", 0.0006, 0.333, 0.0559], ["N", 0.0, 0.5, 0.0717], ["N", 0.1667, 0.8333, 0.0717], ["N", 0.0, 0.0, 0.0717], ["N", 0.1667, 0.3333, 0.0717], ["N", 0.3333, 0.6667, 0.0717], ["N", 0.3333, 0.1667, 0.0717], ["N", 0.5, 0.5, 0.0717], ["N", 0.6667, 0.8333, 0.0717], ["N", 0.5, 0.0, 0.0717], ["N", 0.6667, 0.3333, 0.0717], ["N", 0.8333, 0.6667, 0.0717], ["N", 0.8333, 0.1667, 0.0717], ["Ga", 0.0, 0.5, 0.115], ["Ga", 0.1667, 0.8333, 0.115], ["Ga", 0.0, 0.0, 0.115], ["Ga", 0.1667, 0.3333, 0.115], ["Ga", 0.3333, 0.6667, 0.115], ["Ga", 0.3333, 0.1667, 0.115], ["Ga", 0.5, 0.5, 0.115], ["Ga", 0.6667, 0.8333, 0.115], ["Ga", 0.5, 0.0, 0.115], ["Ga", 0.6667, 0.3333, 0.115], ["Ga", 0.8333, 0.6667, 0.115], ["Ga", 0.8333, 0.1667, 0.115], ["N", 0.1667, 0.6667, 0.1292], ["N", 0.3333, 1.0, 0.1292], ["N", 0.1667, 0.1667, 0.1292], ["N", 0.3333, 0.5, 0.1292], ["N", 0.5, 0.8333, 0.1292], ["N", 0.5, 0.3333, 0.1292], ["N", 0.6667, 0.6667, 0.1292], ["N", 0.8333, 1.0, 0.1292], ["N", 0.6667, 0.1667, 0.1292], ["N", 0.8333, 0.5, 0.1292], ["N", 0.0, 0.8333, 0.1292], ["N", 1.0, 0.3333, 0.1292], ["Ga", 0.1667, 0.6667, 0.1725], ["Ga", 0.3333, 1.0, 0.1725], ["Ga", 0.1667, 0.1667, 0.1725], ["Ga", 0.3333, 0.5, 0.1725], ["Ga", 0.5, 0.8333, 0.1725], ["Ga", 0.5, 0.3333, 0.1725], ["Ga", 0.6667, 0.6667, 0.1725], ["Ga", 0.8333, 1.0, 0.1725], ["Ga", 0.6667, 0.1667, 0.1725], ["Ga", 0.8333, 0.5, 0.1725], ["Ga", 0.0, 0.8333, 0.1725], ["Ga", 1.0, 0.3333, 0.1725], ["N", 0.0, 0.5, 0.1867], ["N", 0.1667, 0.8333, 0.1867], ["N", 0.0, 0.0, 0.1867], ["N", 0.1667, 0.3333, 0.1867], ["N", 0.3333, 0.6667, 0.1867], ["N", 0.3333, 0.1667, 0.1867], ["N", 0.5, 0.5, 0.1867], ["N", 0.6667, 0.8333, 0.1867], ["N", 0.5, 0.0, 0.1867], ["N", 0.6667, 0.3333, 0.1867], ["N", 0.8333, 0.6667, 0.1867], ["N", 0.8333, 0.1667, 0.1867], ["Ga", 0.0, 0.5, 0.23], ["Ga", 0.1667, 0.8333, 0.23], ["Ga", 0.0, 0.0, 0.23], ["Ga", 0.1667, 0.3333, 0.23], ["Ga", 0.3333, 0.6667, 0.23], ["Ga", 0.3333, 0.1667, 0.23], ["Ga", 0.5, 0.5, 0.23], ["Ga", 0.6667, 0.8333, 0.23], ["Ga", 0.5, 0.0, 0.23], ["Ga", 0.6667, 0.3333, 0.23], ["Ga", 0.8333, 0.6667, 0.23], ["Ga", 0.8333, 0.1667, 0.23], ["N", 0.1667, 0.6667, 0.2442], ["N", 0.3333, 1.0, 0.2442], ["N", 0.1667, 0.1667, 0.2442], ["N", 0.3333, 0.5, 0.2442], ["N", 0.5, 0.8333, 0.2442], ["N", 0.5, 0.3333, 0.2442], ["N", 0.6667, 0.6667, 0.2442], ["N", 0.8333, 1.0, 0.2442], ["N", 0.6667, 0.1667, 0.2442], ["N", 0.8333, 0.5, 0.2442], ["N", 0.0, 0.8333, 0.2442], ["N", 1.0, 0.3333, 0.2442], ["H", 0.3333, 1.0, 0.2667], ["H", 0.1667, 0.1667, 0.2667], ["H", 0.3333, 0.5, 0.2667], ["H", 0.5, 0.8333, 0.2667], ["H", 0.6667, 0.6667, 0.2667], ["H", 0.6667, 0.1667, 0.2667], ["H", 0.8333, 0.5, 0.2667], ["H", 0.0, 0.8333, 0.2667], ["H", 1.0, 0.3333, 0.2667], ["N", 0.8442, 0.621, 0.7225], ["Zr", 0.6051, 0.4911, 0.743], ["Si", 0.8915, 0.8277, 0.8986], ["Si", 0.1728, 0.0579, 0.7479], ["O", 0.1372, 0.8364, 0.9664], ["O", 0.3039, 0.6858, 0.6595], ["O", 0.5799, 0.7995, 0.817], ["O", 0.6572, 0.0428, 0.8735], ["Zr", 0.4121, 0.3189, 0.826], ["Si", 0.4893, 0.939, 0.8798], ["O", 0.5034, 0.5475, 0.6595], ["O", 0.7256, 0.665, 0.8143], ["O", 0.7555, 0.1232, 0.8182], ["O", 0.9699, 0.8827, 0.8188], ["O", 0.7507, 0.9684, 0.7723], ["Zr", 0.6463, 0.2446, 0.8869], ["N", 0.9884, 0.4766, 0.9537], ["O", 0.242, 0.3274, 0.8062], ["Zr", 0.8508, 0.0459, 0.8673], ["O", 0.6883, 0.171, 0.7695], ["Si", 0.3574, 0.0761, 0.9424], ["N", 0.981, 0.2246, 0.8848], ["Si", 0.6, 0.6804, 0.802], ["O", 0.289, 0.0364, 0.7656], ["O", 0.6796, 0.8776, 0.9616], ["O", 0.8103, 0.1166, 0.663], ["Zr", 0.3714, 0.4655, 0.6978], ["O", 0.8141, 0.3104, 0.9116], ["O", 0.9651, 0.5529, 0.8818], ["O", 0.2236, 0.3682, 0.6677], ["O", 0.214, 0.8016, 0.7963], ["O", 0.4587, 0.5299, 0.8078], ["O", 0.5423, 0.1546, 0.7069], ["Zr", 0.1781, 0.0124, 0.686], ["O", 0.1854, 0.851, 0.6604], ["Zr", 0.2137, 0.0215, 0.8717], ["N", 0.5189, 0.3814, 0.7067], ["Zr", 0.595, 0.8005, 0.7334], ["Si", 0.1764, 0.7002, 0.673], ["O", 0.2043, 0.4817, 0.9003], ["Si", 0.5705, 0.3814, 0.9395], ["O", 0.5458, 0.4484, 0.8555], ["Zr", 0.9037, 0.0477, 0.7023], ["N", 0.3843, 0.641, 0.7193], ["O", 0.2297, 0.1705, 0.7209], ["O", 0.3133, 0.1492, 0.9664], ["Si", 0.9143, 0.7876, 0.7351], ["N", 0.7885, 0.6569, 0.6619], ["Si", 0.2951, 0.9729, 0.7985], ["N", 0.6843, 0.9886, 0.7084], ["N", 0.2468, 0.5555, 0.7784], ["O", 0.4961, 0.8909, 0.9136], ["Si", 0.6315, 0.5507, 0.8828], ["O", 0.9267, 0.1777, 0.7359], ["O", 0.5264, 0.5931, 0.8996], ["Si", 0.8276, 0.9717, 0.9452], ["Si", 0.6537, 0.9728, 0.6715], ["Si", 0.1236, 0.8295, 0.9314], ["N", 0.6592, 0.4437, 0.9068], ["Si", 0.0798, 0.0462, 0.8117], ["O", 0.3734, 0.1709, 0.6644], ["Zr", 0.8742, 0.5218, 0.9253], ["O", 0.8691, 0.142, 0.9541], ["O", 0.5011, 0.2108, 0.9288], ["N", 0.8495, 0.3875, 0.717], ["O", 0.6098, 0.6426, 0.7079], ["N", 0.2159, 0.7481, 0.9197], ["Si", 0.6559, 0.6783, 0.6724], ["Si", 0.3246, 0.4628, 0.783], ["Zr", 0.2742, 0.7008, 0.7443], ["N", 0.8147, 0.9229, 0.9089], ["O", 0.1844, 0.7268, 0.708], ["Zr", 0.9028, 0.1571, 0.7844], ["O", 0.1088, 0.7936, 0.8641], ["Zr", 0.1941, 0.6495, 0.8791], ["O", 0.6552, 0.332, 0.6616], ["O", 0.4715, 0.8586, 0.758], ["N", 0.9519, 0.7484, 0.9226], ["Zr", 0.1347, 0.3178, 0.8543], ["O", 0.1785, 0.3599, 0.955], ["N", 0.0261, 0.0259, 0.6671], ["O", 0.529, 0.9901, 0.6588], ["O", 0.7015, 0.4078, 0.9613], ["O", 0.0777, 0.0786, 0.775], ["N", 0.9285, 0.6144, 0.8229], ["Zr", 0.834, 0.5126, 0.6814], ["O", 0.4134, 0.9664, 0.958], ["Zr", 0.007, 0.3258, 0.929], ["N", 0.2405, 0.0649, 0.8219], ["Zr", 0.7197, 0.1841, 0.7262], ["O", 0.6161, 0.6775, 0.7659], ["Si", 0.5184, 0.2559, 0.6851], ["O", 0.1475, 0.509, 0.8417], ["N", 0.6674, 0.8316, 0.6611], ["Zr", 0.3716, 0.5269, 0.9314], ["O", 0.2647, 0.2384, 0.8652], ["O", 0.9562, 0.9655, 0.9612], ["N", 0.075, 0.9158, 0.7258], ["O", 0.3915, 0.4278, 0.7539], ["O", 0.7579, 0.4551, 0.7672], ["Si", 0.9419, 0.6608, 0.8596], ["Si", 0.8876, 0.5132, 0.7424], ["O", 0.3803, 0.7986, 0.8626], ["Zr", 0.0947, 0.5741, 0.8021], ["N", 0.0011, 0.1314, 0.8277], ["Si", 0.8873, 0.7263, 0.8053], ["N", 0.4812, 0.4507, 0.9553], ["O", 0.0095, 0.9587, 0.8767], ["O", 0.0398, 0.5924, 0.758], ["O", 0.5437, 0.316, 0.7986], ["N", 0.2307, 0.9951, 0.9172], ["O", 0.441, 0.0592, 0.8766], ["N", 0.3774, 0.6853, 0.9569], ["N", 0.0176, 0.5673, 0.6615], ["O", 0.454, 0.0266, 0.8089], ["Si", 0.3728, 0.8147, 0.938], ["O", 0.8221, 0.8621, 0.7253], ["Zr", 0.5875, 0.9639, 0.7961], ["Zr", 0.7295, 0.3146, 0.8045], ["O", 0.938, 0.3638, 0.7951], ["O", 0.7079, 0.3184, 0.8484], ["O", 0.909, 0.7583, 0.7705], ["N", 0.8041, 0.6861, 0.8737]]}, "structure_after_r2scan": {"lattice_angstrom": [[9.567, 5.524, 0.0], [-9.567, 5.524, 0.0], [0.0, 0.0, 45.172]], "sites_fractional": [["Ga", 0.0045, 0.5077, 0.6223], ["Ga", 0.166, 0.8352, 0.6187], ["Ga", 0.0007, 0.003, 0.6245], ["Ga", 0.1755, 0.3392, 0.6268], ["Ga", 0.332, 0.6704, 0.6206], ["Ga", 0.3383, 0.1698, 0.6217], ["Ga", 0.4973, 0.5039, 0.6176], ["Ga", 0.6684, 0.8322, 0.6174], ["Ga", 0.5007, 0.9967, 0.6192], ["Ga", 0.6644, 0.3322, 0.62], ["Ga", 0.8303, 0.6677, 0.6216], ["Ga", 0.8345, 0.1644, 0.6231], ["N", 0.1666, 0.6703, 0.605], ["N", 0.3363, 0.0038, 0.6069], ["N", 0.1708, 0.1705, 0.6093], ["N", 0.3289, 0.5018, 0.6066], ["N", 0.4995, 0.8313, 0.6049], ["N", 0.4996, 0.3352, 0.607], ["N", 0.6664, 0.6657, 0.6042], ["N", 0.8383, 0.0034, 0.6066], ["N", 0.6697, 0.1683, 0.6072], ["N", 0.832, 0.4989, 0.6074], ["N", 0.9984, 0.8361, 0.6076], ["N", 0.0035, 0.3345, 0.6108], ["Ga", 0.1667, 0.6668, 0.563], ["Ga", 0.3338, 0.0008, 0.5635], ["Ga", 0.1668, 0.1677, 0.5653], ["Ga", 0.3311, 0.4998, 0.5639], ["Ga", 0.4991, 0.8322, 0.5628], ["Ga", 0.4998, 0.3332, 0.5634], ["Ga", 0.6672, 0.6667, 0.5623], ["Ga", 0.8353, 0.0013, 0.5638], ["Ga", 0.6681, 0.1671, 0.5639], ["Ga", 0.8337, 0.5004, 0.5641], ["Ga", 0.999, 0.8341, 0.5642], ["Ga", 0.0012, 0.3335, 0.5656], ["N", 0.0, 0.5, 0.5495], ["N", 0.1667, 0.8333, 0.5495], ["N", 0.0, 0.0, 0.5495], ["N", 0.1667, 0.3333, 0.5495], ["N", 0.3333, 0.6667, 0.5495], ["N", 0.3333, 0.1667, 0.5495], ["N", 0.5, 0.5, 0.5495], ["N", 0.6667, 0.8333, 0.5495], ["N", 0.5, 0.0, 0.5495], ["N", 0.6667, 0.3333, 0.5495], ["N", 0.8333, 0.6667, 0.5495], ["N", 0.8333, 0.1667, 0.5495], ["Ga", 0.0, 0.5, 0.5061], ["Ga", 0.1667, 0.8333, 0.5061], ["Ga", 0.0, 0.0, 0.5061], ["Ga", 0.1667, 0.3333, 0.5061], ["Ga", 0.3333, 0.6667, 0.5061], ["Ga", 0.3333, 0.1667, 0.5061], ["Ga", 0.5, 0.5, 0.5061], ["Ga", 0.6667, 0.8333, 0.5061], ["Ga", 0.5, 0.0, 0.5061], ["Ga", 0.6667, 0.3333, 0.5061], ["Ga", 0.8333, 0.6667, 0.5061], ["Ga", 0.8333, 0.1667, 0.5061], ["N", 0.1667, 0.6667, 0.492], ["N", 0.3333, 1.0, 0.492], ["N", 0.1667, 0.1667, 0.492], ["N", 0.3333, 0.5, 0.492], ["N", 0.5, 0.8333, 0.492], ["N", 0.5, 0.3333, 0.492], ["N", 0.6667, 0.6667, 0.492], ["N", 0.8333, 1.0, 0.492], ["N", 0.6667, 0.1667, 0.492], ["N", 0.8333, 0.5, 0.492], ["N", 0.0, 0.8333, 0.492], ["N", 1.0, 0.3333, 0.492], ["Ga", 0.1667, 0.6667, 0.4486], ["Ga", 0.3333, 1.0, 0.4486], ["Ga", 0.1667, 0.1667, 0.4486], ["Ga", 0.3333, 0.5, 0.4486], ["Ga", 0.5, 0.8333, 0.4486], ["Ga", 0.5, 0.3333, 0.4486], ["Ga", 0.6667, 0.6667, 0.4486], ["Ga", 0.8333, 1.0, 0.4486], ["Ga", 0.6667, 0.1667, 0.4486], ["Ga", 0.8333, 0.5, 0.4486], ["Ga", 0.0, 0.8333, 0.4486], ["Ga", 1.0, 0.3333, 0.4486], ["N", 0.0, 0.5, 0.4345], ["N", 0.1667, 0.8333, 0.4345], ["N", 0.0, 0.0, 0.4345], ["N", 0.1667, 0.3333, 0.4345], ["N", 0.3333, 0.6667, 0.4345], ["N", 0.3333, 0.1667, 0.4345], ["N", 0.5, 0.5, 0.4345], ["N", 0.6667, 0.8333, 0.4345], ["N", 0.5, 0.0, 0.4345], ["N", 0.6667, 0.3333, 0.4345], ["N", 0.8333, 0.6667, 0.4345], ["N", 0.8333, 0.1667, 0.4345], ["Ga", 0.0, 0.5, 0.3911], ["Ga", 0.1667, 0.8333, 0.3911], ["Ga", 0.0, 0.0, 0.3911], ["Ga", 0.1667, 0.3333, 0.3911], ["Ga", 0.3333, 0.6667, 0.3911], ["Ga", 0.3333, 0.1667, 0.3911], ["Ga", 0.5, 0.5, 0.3911], ["Ga", 0.6667, 0.8333, 0.3911], ["Ga", 0.5, 0.0, 0.3911], ["Ga", 0.6667, 0.3333, 0.3911], ["Ga", 0.8333, 0.6667, 0.3911], ["Ga", 0.8333, 0.1667, 0.3911], ["N", 0.1667, 0.6667, 0.377], ["N", 0.3333, 1.0, 0.377], ["N", 0.1667, 0.1667, 0.377], ["N", 0.3333, 0.5, 0.377], ["N", 0.5, 0.8333, 0.377], ["N", 0.5, 0.3333, 0.377], ["N", 0.6667, 0.6667, 0.377], ["N", 0.8333, 1.0, 0.377], ["N", 0.6667, 0.1667, 0.377], ["N", 0.8333, 0.5, 0.377], ["N", 0.0, 0.8333, 0.377], ["N", 1.0, 0.3333, 0.377], ["H", 0.3333, 1.0, 0.3544], ["H", 0.1667, 0.1667, 0.3544], ["H", 0.3333, 0.5, 0.3544], ["H", 0.5, 0.8333, 0.3544], ["H", 0.6667, 0.6667, 0.3544], ["H", 0.6667, 0.1667, 0.3544], ["H", 0.8333, 0.5, 0.3544], ["H", 0.0, 0.8333, 0.3544], ["H", 1.0, 0.3333, 0.3544], ["Ga", 0.0039, 0.4982, 0.995], ["Ga", 0.1644, 0.8292, 0.0043], ["Ga", 0.9974, 0.9963, 0.0001], ["Ga", 0.168, 0.3324, 0.9969], ["Ga", 0.3362, 0.664, 0.9985], ["Ga", 0.3303, 0.1641, 0.0052], ["Ga", 0.496, 0.4883, 0.9967], ["Ga", 0.6651, 0.8352, 0.001], ["Ga", 0.4907, 0.994, 0.0002], ["Ga", 0.6722, 0.339, 0.0003], ["Ga", 0.8356, 0.6685, 0.0065], ["Ga", 0.8368, 0.1607, 0.9972], ["N", 0.1673, 0.6596, 0.0137], ["N", 0.3319, 0.9964, 0.0168], ["N", 0.1614, 0.1664, 0.0144], ["N", 0.335, 0.4964, 0.0129], ["N", 0.4975, 0.8334, 0.0146], ["N", 0.5038, 0.3318, 0.0152], ["N", 0.6626, 0.6621, 0.0125], ["N", 0.8327, 0.0001, 0.0155], ["N", 0.6666, 0.1642, 0.0101], ["N", 0.8405, 0.5024, 0.0142], ["N", 0.9984, 0.8343, 0.0169], ["N", 0.9992, 0.3302, 0.0121], ["Ga", 0.1665, 0.6637, 0.0568], ["Ga", 0.3338, 0.9995, 0.059], ["Ga", 0.1644, 0.1674, 0.0574], ["Ga", 0.3331, 0.499, 0.0563], ["Ga", 0.4988, 0.833, 0.0574], ["Ga", 0.5012, 0.3345, 0.0578], ["Ga", 0.6641, 0.6657, 0.0573], ["Ga", 0.8337, 0.0009, 0.0576], ["Ga", 0.6672, 0.1658, 0.0563], ["Ga", 0.8357, 0.4995, 0.0577], ["Ga", 0.0005, 0.8351, 0.0592], ["Ga", 0.0003, 0.3329, 0.0558], ["N", 0.0, 0.5, 0.0717], ["N", 0.1667, 0.8333, 0.0717], ["N", 0.0, 0.0, 0.0717], ["N", 0.1667, 0.3333, 0.0717], ["N", 0.3333, 0.6667, 0.0717], ["N", 0.3333, 0.1667, 0.0717], ["N", 0.5, 0.5, 0.0717], ["N", 0.6667, 0.8333, 0.0717], ["N", 0.5, 0.0, 0.0717], ["N", 0.6667, 0.3333, 0.0717], ["N", 0.8333, 0.6667, 0.0717], ["N", 0.8333, 0.1667, 0.0717], ["Ga", 0.0, 0.5, 0.115], ["Ga", 0.1667, 0.8333, 0.115], ["Ga", 0.0, 0.0, 0.115], ["Ga", 0.1667, 0.3333, 0.115], ["Ga", 0.3333, 0.6667, 0.115], ["Ga", 0.3333, 0.1667, 0.115], ["Ga", 0.5, 0.5, 0.115], ["Ga", 0.6667, 0.8333, 0.115], ["Ga", 0.5, 0.0, 0.115], ["Ga", 0.6667, 0.3333, 0.115], ["Ga", 0.8333, 0.6667, 0.115], ["Ga", 0.8333, 0.1667, 0.115], ["N", 0.1667, 0.6667, 0.1292], ["N", 0.3333, 1.0, 0.1292], ["N", 0.1667, 0.1667, 0.1292], ["N", 0.3333, 0.5, 0.1292], ["N", 0.5, 0.8333, 0.1292], ["N", 0.5, 0.3333, 0.1292], ["N", 0.6667, 0.6667, 0.1292], ["N", 0.8333, 1.0, 0.1292], ["N", 0.6667, 0.1667, 0.1292], ["N", 0.8333, 0.5, 0.1292], ["N", 0.0, 0.8333, 0.1292], ["N", 1.0, 0.3333, 0.1292], ["Ga", 0.1667, 0.6667, 0.1725], ["Ga", 0.3333, 1.0, 0.1725], ["Ga", 0.1667, 0.1667, 0.1725], ["Ga", 0.3333, 0.5, 0.1725], ["Ga", 0.5, 0.8333, 0.1725], ["Ga", 0.5, 0.3333, 0.1725], ["Ga", 0.6667, 0.6667, 0.1725], ["Ga", 0.8333, 1.0, 0.1725], ["Ga", 0.6667, 0.1667, 0.1725], ["Ga", 0.8333, 0.5, 0.1725], ["Ga", 0.0, 0.8333, 0.1725], ["Ga", 1.0, 0.3333, 0.1725], ["N", 0.0, 0.5, 0.1867], ["N", 0.1667, 0.8333, 0.1867], ["N", 0.0, 0.0, 0.1867], ["N", 0.1667, 0.3333, 0.1867], ["N", 0.3333, 0.6667, 0.1867], ["N", 0.3333, 0.1667, 0.1867], ["N", 0.5, 0.5, 0.1867], ["N", 0.6667, 0.8333, 0.1867], ["N", 0.5, 0.0, 0.1867], ["N", 0.6667, 0.3333, 0.1867], ["N", 0.8333, 0.6667, 0.1867], ["N", 0.8333, 0.1667, 0.1867], ["Ga", 0.0, 0.5, 0.23], ["Ga", 0.1667, 0.8333, 0.23], ["Ga", 0.0, 0.0, 0.23], ["Ga", 0.1667, 0.3333, 0.23], ["Ga", 0.3333, 0.6667, 0.23], ["Ga", 0.3333, 0.1667, 0.23], ["Ga", 0.5, 0.5, 0.23], ["Ga", 0.6667, 0.8333, 0.23], ["Ga", 0.5, 0.0, 0.23], ["Ga", 0.6667, 0.3333, 0.23], ["Ga", 0.8333, 0.6667, 0.23], ["Ga", 0.8333, 0.1667, 0.23], ["N", 0.1667, 0.6667, 0.2442], ["N", 0.3333, 1.0, 0.2442], ["N", 0.1667, 0.1667, 0.2442], ["N", 0.3333, 0.5, 0.2442], ["N", 0.5, 0.8333, 0.2442], ["N", 0.5, 0.3333, 0.2442], ["N", 0.6667, 0.6667, 0.2442], ["N", 0.8333, 1.0, 0.2442], ["N", 0.6667, 0.1667, 0.2442], ["N", 0.8333, 0.5, 0.2442], ["N", 0.0, 0.8333, 0.2442], ["N", 1.0, 0.3333, 0.2442], ["H", 0.3333, 1.0, 0.2667], ["H", 0.1667, 0.1667, 0.2667], ["H", 0.3333, 0.5, 0.2667], ["H", 0.5, 0.8333, 0.2667], ["H", 0.6667, 0.6667, 0.2667], ["H", 0.6667, 0.1667, 0.2667], ["H", 0.8333, 0.5, 0.2667], ["H", 0.0, 0.8333, 0.2667], ["H", 1.0, 0.3333, 0.2667], ["N", 0.8389, 0.6078, 0.7232], ["Zr", 0.5698, 0.4427, 0.7508], ["Si", 0.8841, 0.8208, 0.8991], ["Si", 0.1566, 0.0478, 0.7479], ["O", 0.1233, 0.8155, 0.9665], ["O", 0.3005, 0.6819, 0.66], ["O", 0.5587, 0.7723, 0.8168], ["O", 0.6512, 0.0394, 0.8739], ["Zr", 0.4104, 0.3076, 0.8263], ["Si", 0.4841, 0.9328, 0.8802], ["O", 0.499, 0.5362, 0.6579], ["O", 0.7189, 0.651, 0.8137], ["O", 0.731, 0.1026, 0.8168], ["O", 0.9595, 0.8776, 0.8191], ["O", 0.7344, 0.9412, 0.7744], ["Zr", 0.6339, 0.2371, 0.8859], ["N", 0.9773, 0.466, 0.9537], ["O", 0.2328, 0.3111, 0.8095], ["Zr", 0.8468, 0.039, 0.8684], ["O", 0.6852, 0.1465, 0.7661], ["Si", 0.3516, 0.0707, 0.9419], ["N", 0.976, 0.2168, 0.8858], ["Si", 0.5895, 0.6604, 0.8015], ["O", 0.2639, 0.0112, 0.7649], ["O", 0.6738, 0.8745, 0.9621], ["O", 0.8025, 0.1105, 0.6642], ["Zr", 0.3685, 0.4548, 0.6975], ["O", 0.8091, 0.308, 0.9092], ["O", 0.9584, 0.5485, 0.8815], ["O", 0.2226, 0.3603, 0.6667], ["O", 0.2197, 0.794, 0.7978], ["O", 0.4486, 0.5092, 0.8075], ["O", 0.5346, 0.1416, 0.7064], ["Zr", 0.1731, 0.0055, 0.6861], ["O", 0.1812, 0.8459, 0.6606], ["Zr", 0.2066, 0.0144, 0.8721], ["N", 0.5091, 0.3684, 0.7097], ["Zr", 0.5777, 0.7762, 0.7333], ["Si", 0.1733, 0.6962, 0.6738], ["O", 0.1991, 0.4779, 0.9013], ["Si", 0.5638, 0.3763, 0.9391], ["O", 0.5369, 0.4474, 0.8554], ["Zr", 0.8937, 0.0167, 0.703], ["N", 0.3648, 0.6159, 0.7209], ["O", 0.228, 0.1593, 0.721], ["O", 0.3103, 0.1447, 0.9662], ["Si", 0.8981, 0.7706, 0.7359], ["N", 0.7841, 0.6502, 0.662], ["Si", 0.2887, 0.964, 0.798], ["N", 0.6716, 0.9652, 0.7082], ["N", 0.2297, 0.5358, 0.7807], ["O", 0.4911, 0.8834, 0.9138], ["Si", 0.6248, 0.5488, 0.8826], ["O", 0.9147, 0.1532, 0.7356], ["O", 0.5207, 0.5911, 0.8999], ["Si", 0.8216, 0.9665, 0.9455], ["Si", 0.6474, 0.9613, 0.6713], ["Si", 0.1166, 0.8204, 0.9314], ["N", 0.6514, 0.44, 0.9064], ["Si", 0.0724, 0.0404, 0.8124], ["O", 0.3686, 0.1673, 0.6649], ["Zr", 0.8658, 0.5136, 0.9248], ["O", 0.865, 0.1374, 0.9543], ["O", 0.4945, 0.2054, 0.9279], ["N", 0.8423, 0.3755, 0.7164], ["O", 0.5906, 0.6331, 0.7052], ["N", 0.2112, 0.7422, 0.9192], ["Si", 0.648, 0.6697, 0.6712], ["Si", 0.3056, 0.442, 0.7849], ["Zr", 0.259, 0.6807, 0.7452], ["N", 0.8064, 0.9146, 0.9096], ["O", 0.1806, 0.726, 0.7088], ["Zr", 0.8816, 0.1361, 0.7827], ["O", 0.1046, 0.7909, 0.8652], ["Zr", 0.1872, 0.6434, 0.8784], ["O", 0.6482, 0.3281, 0.6625], ["O", 0.456, 0.8381, 0.758], ["N", 0.9446, 0.739, 0.9224], ["Zr", 0.1296, 0.3078, 0.8545], ["O", 0.1737, 0.3552, 0.9553], ["N", 0.0223, 0.0185, 0.6667], ["O", 0.5238, 0.9809, 0.6585], ["O", 0.6939, 0.3998, 0.9608], ["O", 0.0685, 0.0738, 0.7757], ["N", 0.9308, 0.6164, 0.8237], ["Zr", 0.8297, 0.5072, 0.6819], ["O", 0.407, 0.9613, 0.9579], ["Zr", 0.0041, 0.3206, 0.9288], ["N", 0.2338, 0.055, 0.822], ["Zr", 0.716, 0.1693, 0.7227], ["O", 0.5996, 0.6477, 0.7655], ["Si", 0.5123, 0.2498, 0.6864], ["O", 0.1367, 0.4963, 0.8429], ["N", 0.6662, 0.8253, 0.6594], ["Zr", 0.367, 0.524, 0.9316], ["O", 0.2607, 0.2288, 0.8658], ["O", 0.9495, 0.9584, 0.9615], ["N", 0.047, 0.916, 0.7245], ["O", 0.3626, 0.3985, 0.7558], ["O", 0.7513, 0.4334, 0.7684], ["Si", 0.9375, 0.6594, 0.8599], ["Si", 0.8764, 0.497, 0.7426], ["O", 0.3761, 0.7932, 0.8625], ["Zr", 0.0727, 0.55, 0.8027], ["N", 0.9898, 0.1214, 0.8292], ["Si", 0.8832, 0.7209, 0.8057], ["N", 0.4758, 0.4461, 0.9553], ["O", 0.0027, 0.9529, 0.8777], ["O", 0.0286, 0.5744, 0.7585], ["O", 0.5203, 0.3117, 0.7907], ["N", 0.2216, 0.9873, 0.9179], ["O", 0.4315, 0.0497, 0.8773], ["N", 0.3709, 0.6804, 0.9572], ["N", 0.0146, 0.5626, 0.6622], ["O", 0.4582, 0.0391, 0.8047], ["Si", 0.3663, 0.8087, 0.9378], ["O", 0.7966, 0.8343, 0.727], ["Zr", 0.5673, 0.9358, 0.7958], ["Zr", 0.6955, 0.2739, 0.8015], ["O", 0.913, 0.3429, 0.797], ["O", 0.6563, 0.292, 0.8448], ["O", 0.9092, 0.7511, 0.7711], ["N", 0.797, 0.6828, 0.8736]]}, "definitions": "The barrier for holes is the channel's valence edge less the insulator's, and that for electrons is the insulator's conduction edge less the channel's. By our own rule, the glass's valence edge passes over one filled level for every 20 anions, which in oxides usually puts it 0.2 to 0.7 eV under the highest, and with nitrogen can put it further. Its conduction edge passes over up to as many empty levels that are spread over fewer than ten atoms.", "run_times": ["r²SCAN and HSE06 on the channel's crystal (4 atoms): 11 s on 16 vCPUs (Intel Xeon).", "melt, quench and vibrations of the glass with PET-MAD, 6 runs (115 atoms): 1,240 to 1,887 s each on 4 vCPUs (Intel Xeon).", "r²SCAN relaxation of the glass in the DFT code, 6 runs (115 atoms): 171 to 528 s each on 16 vCPUs (AMD EPYC, Intel Xeon).", "levels of the glass in the DFT code, once with HSE06 and twice with dielectric-dependent PBE0, 6 runs (115 atoms): 303 to 547 s each on 16 vCPUs (Intel Xeon).", "melt and quench of the insulator on the channel with PET-MAD, 10 runs (291 atoms): 692 to 2,267 s each on 16 vCPUs (AMD EPYC, Intel Xeon).", "r²SCAN relaxation of the stack in the DFT code, 10 runs (381 atoms): 394 to 771 s each on 16 vCPUs (AMD EPYC, Intel Xeon)."]}